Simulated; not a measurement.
{"formula": "AgInO2", "space_group": "R-3m", "property": "the gap and the moments in HISS, a hybrid with two range separations", "method": {"name": "a middle-range hybrid, starting from the crystal as relaxed in r²SCAN", "program": "dft", "run_in": "HISS", "in_general": "HISS has exact exchange only at middle range (Lucero et al., 2012). Spin–orbit coupling and zero-point motion are left out. Allowing for those, in our tests it usually beat HSE06 in main-group semiconductors above 1.5 eV (tetrahedral ones mostly within 0.3), copper and silver halides, and wide-gap ionic crystals, though there it stays too narrow. Narrower gaps were too wide, and transition-metal oxides' by up to 3 eV. The DFT code gives the levels and the moments, and our own scripts find the band edges among them.", "caveats": ["The authors of HISS fitted its three parameters partly to the band gaps of a small set of solids, and this crystal may have been among them."]}, "notes": ["The DFT code calculated the crystal as relaxed in r²SCAN, with no atom moved, in HISS, which has exact exchange only at middle range, on PBE: at most 36%, where two electrons are 0.8 Å apart, and none where they meet or are far apart."], "values": {"band_gap_by_HISS_in_eV": 2.43, "excess_of_the_least_direct_gap_over_the_band_gap_by_HISS_in_eV": 0.99}, "structure": {"cell": {"a": 3.284, "c": 18.951}, "sites": [["Ag", "3a", 0, 0, 0], ["In", "3b", 0, 0, 0.5], ["O", "6c", 0, 0, 0.11]], "relaxed_in": "r²SCAN", "starting_structure": "a measured one from the Crystallography Open Database"}, "notes_on_the_results": {"notes": ["Band gap (HISS): 2.43 eV, indirect, from a point near k = (0.16, 0.42, 1) to Γ. The least direct gap is 3.42 eV, at Γ. r²SCAN's own gap is 0.73 eV, and its least direct gap is 1.51 eV. Here k is in the reciprocal axes of the conventional cell."]}, "run_times": {"this_calculation": ["HISS single point with band energies (4 atoms, 256 k-points, bands at 3 k-points): 24 s on 16 vCPUs (AMD EPYC)."]}}